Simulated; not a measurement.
{"formula": "Sr5SnSe6", "space_group": "C2/m", "property": "dielectric response", "method": {"name": "r²SCAN perturbation theory for the field, and r²SCAN+rVV10 finite displacements for the vibrations, at 0 K", "program": "dft", "known_error": "In our tests against measurements, in r²SCAN, electronic permittivities of main-group and closed-shell compounds were typically 4% too high (65 crystals), and static ones under 20 were 4% off (85, mostly measured at room temperature)."}, "notes": ["The indices and the reflectance, at normal incidence, hold well below the gap and above the vibrations, and the polarisability is by Clausius and Mossotti's relation. A single permittivity is a mean over directions, and the single index and the reflectance follow from the mean electronic permittivity. The principal indices are listed lowest first, and the birefringence is their spread.", "Tensors have x along a and y in the plane of a and b, and a Born tensor is that of the atom at its site's listed position, with a row for each direction of the field. An element's sites are numbered in the structure's order.", "The listed frequencies are harmonic, at Γ and transverse, with each degenerate set given once. Stability away from Γ wasn't calculated.", "The values leave out spin–orbit coupling.", "The remaining notes are on the crystal's structure and ground state.", "The gap in r²SCAN+rVV10 is typically 20 to 30% too narrow, by our tests."], "structure": {"cell": {"a": 7.608, "b": 13.177, "c": 7.607, "beta": 109.46}, "sites": [["Sr", "2a", 0, 0, 0], ["Sr", "4g", 0, 0.3343, 0], ["Sr", "4h", 0, 0.1669, 0.5], ["Sn", "2d", 0, 0.5, 0.5], ["Se", "4i", 0.2522, 0, 0.7477], ["Se", "8j", 0.2479, 0.3349, 0.7483]], "relaxed_in": "r²SCAN+rVV10", "starting_structure": "a calculated one from the Alexandria database"}, "values": {"static_permittivity": 19.3, "electronic_permittivity": 5.71, "ionic_permittivity": 13.6, "refractive_index": 2.39, "principal_refractive_indices": [2.389, 2.39, 2.393], "birefringence": 0.004, "reflectance_below_the_gap": 0.168, "electronic_polarisability_Å3_per_formula_unit": 52.5, "static_permittivity_tensor": [[20.0, 0, 1.1], [0, 18.1, 0], [1.1, 0, 19.7]], "electronic_permittivity_tensor": [[5.73, 0, 0], [0, 5.71, 0], [0, 0, 5.71]], "born_charges_e": [{"site": "Sr1", "mean": 2.44, "tensor": [[2.68, 0, -0.01], [0, 1.94, 0], [-0.02, 0, 2.72]]}, {"site": "Sr2", "mean": 2.44, "tensor": [[2.12, 0, 0], [0, 2.49, 0], [0.01, 0, 2.71]]}, {"site": "Sr3", "mean": 2.25, "tensor": [[2.45, 0, 0], [0, 2.45, 0], [0, 0, 1.86]]}, {"site": "Sn", "mean": 3.72, "tensor": [[3.76, 0, -0.01], [0, 3.73, 0], [0.01, 0, 3.67]]}, {"site": "Se1", "mean": -2.6, "tensor": [[-2.93, 0, 0.49], [0, -2.27, 0], [0.47, 0, -2.58]]}, {"site": "Se2", "mean": -2.59, "tensor": [[-2.43, 0.33, -0.25], [0.25, -2.75, 0.43], [-0.24, 0.41, -2.6]]}], "infrared_active_frequencies_cm-1": [57, 63, 67, 85, 91, 94, 96, 113, 115, 123, 127, 134, 140, 149, 150, 151, 153, 165], "permittivity_that_each_adds": [3.19, 2.29, 2.12, 0.04, 0.23, 0.38, 0.33, 0.6, 0.59, 0.01, 0.4, 0.15, 0.71, 0.97, 0.86, 0.65, 0.03, 0.0], "other_optical_frequencies_cm-1": [90, 92, 93, 97, 116, 116, 125, 127, 128, 131, 143, 151, 153, 154, 156], "highest_polar_longitudinal_frequency_cm-1": 202}, "ground_state": {"method": "r²SCAN+rVV10", "program": "dft", "energy_above_hull_meV_per_atom": 24, "magnetic_order": "none"}, "notes_on_the_results": {"notes": ["Of the 13.6 that the ions add to the mean permittivity, 3.19 comes from the vibration at 57 cm⁻¹ (kinetic energy 60% Sn, 25% Se and 15% Sr), 2.29 from that at 63 cm⁻¹ (67% Sn, 18% Se and 15% Sr) and 2.12 from that at 67 cm⁻¹ (74% Sn, 14% Se and 12% Sr). The polar vibrations' mean frequency, weighted by what each adds and taken over inverse squares, is 75 cm⁻¹.", "The lowest optical vibration's kinetic energy is 60% Sn, 25% Se and 15% Sr, and the highest one's 89% Sr and 10% Sn.", "The structure's symmetry forbids piezoelectricity."]}, "run_times": {"this_property": ["r²SCAN+rVV10 finite-difference Γ-point phonons with their ground state (12 atoms, 36 k-points): 82 s on 16 vCPUs (Intel Xeon).", "r²SCAN DFPT permittivity and Born charges with their ground state (12 atoms, 36 k-points, further k-points of its own for the field's response): 20 s on 16 vCPUs (AMD EPYC).", "Together these used 27 vCPU-minutes."]}}